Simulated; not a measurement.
{"about": "The threshold displacement energy is the least kinetic energy that one atom of a crystal has to be given for a defect to be left behind. It decides which ions and electrons damage the crystal in plasma etching, ion implantation and electron microscopy, and it depends strongly on the direction of the kick.", "case": "Ga, bonded to 4 As, in InGaAs2 (CuAu-ordered zinc blende structure), kicked in one direction (random direction 3, along [0.79 −1 −0.08], 30° from pointing at a bonded neighbour)", "series": ["Displacing Ga, bonded to 4 As, in InGaAs2 (CuAu-ordered zinc blende structure), as the kick's direction (indexed in pseudo-cubic axes) changes", "Displacing an atom X, bonded to 4 Z, in crystals AXZ2 of the CuAu-ordered zinc blende structure, with the kick's direction fixed (random direction 3, along [0.79 −1 −0.08], 30° from pointing at a bonded neighbour), as the crystal changes"], "method": "Born–Oppenheimer molecular dynamics in r²SCAN, in VASP (plane waves to 300 eV, the PAW files In_d_GW, Ga, As, one mean-value k-point, no spin, and Gaussian smearing of 0.1 eV), in a cell of 144 atoms at the lattice constants of r²SCAN. One atom of the relaxed crystal is given the kick, and our own velocity Verlet integrator moves the atoms on VASP's forces. Friction on the half of the atoms that lie farthest from the kick stands in for the rest of the crystal. A trajectory ends once every atom is back on a site of its own element, though not necessarily its first one, or once the damage has stopped changing. What is left is then relaxed, and counts as damage if an atom is still out of place and the cell lies over 0.5 eV above the perfect one. The kick is raised in strides of 20%, or more while no atom gets far, and the first stride that leaves damage is halved. Where an atom first went over 1.8 bonds and came back, at under two thirds of the threshold, the kicks 9.5% on either side are tried too. This ordered crystal stands in for the alloy in chips, which is random.", "limits": "The nuclei are classical and start at rest, with no thermal or zero-point motion, which would blur the threshold. The electrons stay in their lowest state without spin, so excited states and doping play no part. The cell as a whole is neutral, though a vacancy and an interstitial in it can take opposite charges. Damage counts as lasting if it's still there at the end, however small the barrier to its healing, so much of it may not survive at room temperature. A stronger kick doesn't always leave more damage, and a narrow window of damage can be missed between the kicks that were tried, or below them.", "tests_of_the_method": "The cell's size, the friction and the rules for ending a trajectory were tested without DFT, on 180 thresholds in eight classical models of Si, diamond, SiC, GaN, CdTe, quartz and MgO, against longer runs in cells of about 4,000 atoms with no friction, and with the damage relaxed in both. Of the thresholds for any damage, 60% were the same and 86% within 20%, but 8% differed by over a factor of 1.5, and those for a vacancy and an interstitial did about as well. In the same models a search in steps of 9.5% found a lower window of damage in a tenth of the cases, a median 30% lower. The PAW files' errors at short range are from two free atoms' energy in r²SCAN, in VASP at 400 eV, less that with all electrons, in PySCF. Of 24 relaxed vacancy–interstitial pairs that were drawn at random (in Al2O3, AlN, GaAs, Ge, MgO, Si3N4, SiC, SiGe, SiO2), and run for 0.5 ps at about 250 K, 24 lasted. ", "lab_check": "In tetrahedral semiconductors this method passed its check against measurements. It sets r²SCAN's least threshold for a vacancy and an interstitial, over 10 to 16 directions, against one study's least threshold for each atom, as measured by irradiation with electrons: Si in Si, 10.4 against 12.9 eV (−19%, Loferski and Rappaport, Phys. Rev. 111, 432 (1958)); Ge in Ge, 9.52 against 14.5 eV (−34%, Loferski and Rappaport, Phys. Rev. 111, 432 (1958)); C in diamond, 31.1 against 35 eV (−11%, Phys. Rev. B 14, 3690 (1976)); C in SiC (3C), 18 against 21 eV (−14%, Limoge, C. R. Physique 9, 370 (2008)); As in GaAs, 10.4 against 10 eV (+4%, Barry et al., IEEE Trans. Nucl. Sci. 37, 1726 (1990)); P in InP, 10.4 against 8 eV (+30%, Massarani and Bourgoin, Phys. Rev. B 34, 2470 (1986)); Ga in GaN, 23.7 against 19 eV (+25%, IEEE Trans. Nucl. Sci. (2002)). The median error is 19%, against a pass mark of 25%. Of the 13 pairs whose measured values differ by a factor of 1.5 or more, 11 are in the right order, against a mark of 80%, and the error in their log ratios is 32% of those ratios' size, against a mark of 50%. Our rule for an empty site was changed after InP's first results had been seen. That is 7 of the 14 atoms that were planned, and the rest were left out for their cost and their little use in chips. Indium in InP wasn't among them, as its two measurements disagree (3 to 4 eV, and 6.7), but our 10.4 eV is at least 55% over both, and with 6.7 the pairs' order would just miss its mark. Our damage may be among any element and has to last only a picosecond or less, whereas a measurement is put down to one element, and sees only defects that last far longer.", "crystal_in_r²SCAN": {"name": "InGaAs2 (CuAu-ordered zinc blende structure)", "axes_in_which_directions_are_indexed_Å": {"a": [4.153, 4.153, 0.0], "b": [-4.153, 4.153, 0.0], "c": [0.0, 0.0, 5.921]}, "volume_per_atom_Å³": 25.53, "masses_Da": {"In": 114.82, "Ga": 69.72, "As": 74.92}, "shortest_distance_between_the_supercell's_images_Å": 17.2, "the_struck_atom's_bonds_Å": {"As": [2.48, 2.48, 2.48, 2.48]}, "the_struck_atom's_Bader_charge": 0.68, "mean_Bader_charges": {"In": 0.78, "Ga": 0.68, "As": -0.73}}, "direction": {"name": "random direction 3, along [0.79 −1 −0.08], 30° from pointing at a bonded neighbour", "unit_vector": [0.991, -0.115, -0.067], "atoms_near_its_line": [{"element": "As", "ahead_Å": 0.15, "aside_Å": 2.48}, {"element": "As", "ahead_Å": 2.15, "aside_Å": 1.25}, {"element": "Ga", "ahead_Å": 4.12, "aside_Å": 0.55}, {"element": "As", "ahead_Å": 4.26, "aside_Å": 2.29}]}, "threshold_displacement_energy_in_r²SCAN": {"for_any_lasting_damage": {"eV": 12.5, "between_eV": [11.9, 13.1]}, "for_a_vacancy_and_an_interstitial": {"eV": 12.5, "between_eV": [11.9, 13.1]}, "about": "Each is the middle of the two kicks that it lies between. The second needs an empty site: one that is left over when as many sites as possible are each given an atom of their own, within 0.8 of their shortest bond, or 0.65 for an atom of another element that has a nearer site. The second is usually sought up to three times the first, or 153 eV. The first also counts switched bonds and swapped atoms, if they cost over 0.5 eV. Either counts damage among any of the crystal's elements, and not only the struck one."}, "kicks_tried_in_r²SCAN": [{"kick_eV": 6.91, "outcome": "no damage: the crystal healed", "farthest_move_of_the_struck_atom_Å": 2.19, "most_kinetic_energy_of_another_atom_eV": 2.4, "fs": 350, "steps": 66, "drift_in_energy_as_percent_of_the_kick": -0.1}, {"kick_eV": 8.29, "outcome": "no damage: the crystal healed", "farthest_move_of_the_struck_atom_Å": 2.59, "most_kinetic_energy_of_another_atom_eV": 2.8, "fs": 434, "steps": 79, "drift_in_energy_as_percent_of_the_kick": -0.7}, {"kick_eV": 9.95, "outcome": "no damage: the crystal healed", "farthest_move_of_the_struck_atom_Å": 3.05, "most_kinetic_energy_of_another_atom_eV": 3.4, "fs": 638, "steps": 108, "drift_in_energy_as_percent_of_the_kick": 0.6}, {"kick_eV": 11.9, "outcome": "no damage: the crystal healed", "farthest_move_of_the_struck_atom_Å": 3.86, "most_kinetic_energy_of_another_atom_eV": 3.9, "fs": 723, "steps": 121, "drift_in_energy_as_percent_of_the_kick": -1.8}, {"kick_eV": 13.1, "outcome": "damage (empty sites: 1 Ga; atoms between sites or sharing one: 1 Ga)", "farthest_move_of_the_struck_atom_Å": 4.35, "most_kinetic_energy_of_another_atom_eV": 4.3, "stored_energy_eV": 4.65, "fs": 1186, "steps": 182, "drift_in_energy_as_percent_of_the_kick": -1.2}, {"kick_eV": 14.3, "outcome": "damage (empty sites: 1 As; atoms between sites or sharing one: 1 Ga; atoms on another element's site: 1 As)", "farthest_move_of_the_struck_atom_Å": 5.42, "most_kinetic_energy_of_another_atom_eV": 4.6, "stored_energy_eV": 5.81, "fs": 884, "steps": 144, "drift_in_energy_as_percent_of_the_kick": -0.9}], "course_of_the_weakest_damaging_kick_in_r²SCAN": {"kick_eV": 13.1, "columns": ["fs", "the struck atom's distance from its site, Å", "its kinetic energy, eV", "the cell's potential energy, eV"], "rows": [[6.77, 0.4, 12.29, 0.79], [8.7, 0.52, 11.71, 1.36], [12.72, 0.74, 9.96, 2.95], [17.13, 0.95, 7.68, 4.59], [27.78, 1.36, 5.56, 3.56], [39.45, 1.73, 4.94, 3.69], [59.08, 2.32, 3.36, 5.72], [89.02, 2.98, 1.24, 8.44], [128.94, 3.43, 0.57, 9.79], [196.44, 3.91, 0.23, 9.63], [293.42, 4.29, 0.07, 8.39], [435.81, 3.69, 0.03, 8.77], [653.31, 4.32, 0.03, 8.08], [975.81, 4.18, 0.04, 6.92]], "highest_potential_energy": {"eV": 10.44, "as_percent_of_the_kick": 80, "fs": 166.4, "the_struck_atom's_distance_from_its_site_Å": 3.72}, "most_kinetic_energy_of_another_atom": {"element": "As", "eV": 4.27, "fs": 33.5}, "closest_approaches_Å": {"As–As": 2.81, "As–Ga": 1.82, "As–In": 2.32, "Ga–Ga": 2.48, "Ga–In": 2.39, "In–In": 3.12}, "error_of_the_PAW_files_for_two_free_atoms_that_close_as_percent_of_the_kick": {"As–Ga": 0.4}}, "what_it_leaves_in_r²SCAN": {"kick_eV": 13.1, "the_struck_atom_ends": "between sites, 4.9 Å from its start", "empty_sites": [{"element": "Ga", "from_the_struck_atom's_site_Å": 0.0}], "atoms_out_of_place": 1, "those_atoms": [{"atom": "the struck Ga (number 1)", "moved_Å": 4.95, "nearest_site": "As", "from_that_site_Å": 2.57, "from_the_nearest_empty_site_or_its_periodic_image_Å": 4.95, "neighbours_Å": [["As", 2.54], ["As", 2.55], ["As", 2.55], ["As", 2.64], ["In", 3.13], ["In", 3.14]]}], "atoms_that_took_a_like_atom's_site": 0, "stored_energy_eV": 4.65, "stored_as_percent_of_the_kick": 36}, "energies_by_method": {"about": "Single points in VASP, without spin, on the r²SCAN structures from the kick of 13.1 eV, each less the perfect cell's energy in the same method. They show how far the methods agree on the energies behind the threshold, and aren't thresholds themselves.", "potential_energy_of_its_highest_frame": {"r²SCAN": {"eV": 10.44}, "PBEsol": {"eV": 8.88, "percent_over_r²SCAN": -14.9}, "RPBE": {"eV": 9.15, "percent_over_r²SCAN": -12.3}, "HSE06": {"eV": 10.78, "percent_over_r²SCAN": 3.3}, "with_other_settings": {"r²SCAN on four k-points": {"eV": 10.39, "percent_over_r²SCAN": -0.5}, "r²SCAN at 500 eV, with the PAW files In_d_GW, Ga_d_GW, As_GW": {"eV": 10.44, "percent_over_r²SCAN": 0.0}}, "the_methods_agree_on_its_sign": true}, "energy_stored_in_the_relaxed_damage": {"r²SCAN": {"eV": 4.66}, "PBEsol": {"eV": 3.92, "percent_over_r²SCAN": -15.7}, "RPBE": {"eV": 3.88, "percent_over_r²SCAN": -16.6}, "HSE06": {"eV": 4.89, "percent_over_r²SCAN": 5.0}, "with_other_settings": {"r²SCAN on four k-points": {"eV": 4.67, "percent_over_r²SCAN": 0.2}, "r²SCAN at 500 eV, with the PAW files In_d_GW, Ga_d_GW, As_GW": {"eV": 4.68, "percent_over_r²SCAN": 0.5}}, "the_methods_agree_on_its_sign": true}, "spin": "In r²SCAN, a start from parallel moments on the atoms around the damage finds no lower state with spin."}, "projectiles_from_r²SCAN's_threshold_for_any_damage": {"about": "The least energy with which each could hand a free atom of this element 12.5 eV, in one head-on collision. These aren't a real ion's thresholds: it loses energy on its way in and pushes on several atoms at once, but in a compound can hand on more by way of another element's atom.", "ions_eV": {"H": 222.0, "He": 60.9, "B": 26.9, "F": 18.6, "Ar": 13.5, "As": 12.5, "Xe": 13.8}, "electron_keV": 306.0}, "structures": {"about": "Lengths are in Å, positions are Cartesian, and atoms are counted from 0.", "primitive_cell": {"symbols": ["In", "Ga", "As", "As"], "cell": [[4.1531, 0.0, 0.0], [0.0, 4.1531, 0.0], [0.0, 0.0, 5.9211]], "positions": [[0.0, 0.0, 0.0], [2.0765, 2.0765, 2.9606], [0.0, 2.0765, 1.5979], [2.0765, 0.0, 4.3232]]}, "struck_atom_of_the_primitive_cell": 1, "supercell_in_primitive_vectors": [[3, 0, 2], [0, 3, 2], [-3, 0, 2]], "struck_atom_of_the_supercell": {"number": 1, "starts_at": [-6.23, 2.077, 14.803]}, "supercell_after_the_kick_of_13.1_eV": {"symbols": ["In", "Ga", "As", "As", "In", "Ga", "As", "As", "In", "Ga", "As", "As", "In", "Ga", "As", "As", "In", "Ga", "As", "As", "In", "Ga", "As", "As", "In", "Ga", "As", "As", "In", "Ga", "As", "As", "In", "Ga", "As", "As", "In", "Ga", "As", "As", "In", "Ga", "As", "As", "In", "Ga", "As", "As", "In", "Ga", "As", "As", "In", "Ga", "As", "As", "In", "Ga", "As", "As", "In", "Ga", "As", "As", "In", "Ga", "As", "As", "In", "Ga", "As", "As", "In", "Ga", "As", "As", "In", "Ga", "As", "As", "In", "Ga", "As", "As", "In", "Ga", "As", "As", "In", "Ga", "As", "As", "In", "Ga", "As", "As", "In", "Ga", "As", "As", "In", "Ga", "As", "As", "In", "Ga", "As", "As", "In", "Ga", "As", "As", "In", "Ga", "As", "As", "In", "Ga", "As", "As", "In", "Ga", "As", "As", "In", "Ga", "As", "As", "In", "Ga", "As", "As", "In", "Ga", "As", "As", "In", "Ga", "As", "As", "In", "Ga", "As", "As"], "cell": [[12.4592, 0.0, 11.8422], [0.0, 12.4592, 11.8422], [-12.4592, 0.0, 11.8422]], "positions": [[-8.33, 0.12, 11.92], [-2.2, 2.08, 17.67], [-8.16, 2.08, 13.61], [-6.25, 0.21, 15.94], [-8.33, 4.03, 11.92], [-6.26, 6.16, 14.9], [-8.3, 6.2, 13.44], [-6.25, 3.95, 15.94], [-8.2, 4.19, 17.66], [-6.25, 6.26, 20.72], [-8.31, 6.22, 19.34], [-6.22, 4.16, 22.06], [-8.3, 8.31, 17.77], [-6.23, 10.42, 20.76], [-8.3, 10.38, 19.38], [-6.23, 8.32, 22.1], [-4.15, 0.01, 5.93], [-2.07, 2.08, 8.88], [-4.16, 2.08, 7.53], [-2.1, 0.0, 10.24], [-4.13, 0.13, 11.91], [-2.11, 2.07, 14.54], [-4.34, 2.07, 13.62], [-2.09, 0.04, 16.15], [-4.39, -0.16, 17.68], [-2.13, 2.08, 20.81], [-4.15, 2.08, 19.3], [-2.08, -0.02, 22.1], [-4.13, 4.02, 11.91], [-2.13, 6.36, 14.72], [-4.2, 6.19, 13.44], [-2.09, 4.11, 16.15], [-4.4, 4.32, 17.68], [-2.08, 6.24, 20.74], [-4.15, 6.27, 19.38], [-2.09, 4.17, 22.1], [-4.15, 8.28, 11.86], [-2.08, 10.41, 14.79], [-4.16, 10.38, 13.43], [-2.09, 8.34, 16.18], [-4.19, 8.34, 17.77], [-2.08, 10.39, 20.72], [-4.16, 10.4, 19.38], [-2.08, 8.32, 22.1], [-4.16, 8.33, 23.7], [-2.12, 10.25, 26.56], [-4.2, 10.42, 25.28], [-2.08, 8.27, 28.02], [0.0, 0.01, 0.01], [2.14, 2.08, 2.87], [-0.02, 2.08, 1.61], [2.09, 0.02, 4.31], [0.03, 0.0, 5.9], [2.08, 2.08, 8.85], [-0.01, 2.08, 7.5], [2.09, 0.0, 10.22], [0.0, 0.0, 11.8], [2.11, 2.08, 14.78], [0.07, 2.08, 13.4], [2.12, 0.0, 16.14], [0.07, -0.12, 17.73], [2.16, 2.07, 20.77], [-0.11, 2.08, 19.29], [2.07, 0.0, 22.08], [0.03, 4.15, 5.9], [2.08, 6.23, 8.87], [0.0, 6.22, 7.51], [2.08, 4.15, 10.22], [0.0, 4.16, 11.81], [2.09, 6.25, 14.8], [-0.01, 6.21, 13.45], [2.13, 4.15, 16.14], [0.07, 4.27, 17.73], [2.09, 6.24, 20.74], [0.0, 6.27, 19.38], [2.07, 4.15, 22.08], [0.0, 4.14, 23.7], [2.09, 6.2, 26.64], [0.0, 6.23, 25.28], [2.09, 4.14, 27.99], [0.0, 8.31, 11.85], [2.09, 10.41, 14.8], [0.0, 10.39, 13.44], [2.09, 8.32, 16.16], [0.02, 8.33, 17.75], [2.09, 10.38, 20.71], [0.0, 10.39, 19.36], [2.08, 8.31, 22.1], [0.0, 8.3, 23.69], [2.09, 10.36, 26.64], [0.0, 10.4, 25.28], [2.09, 8.3, 28.0], [0.02, 8.28, 29.59], [2.09, 10.37, 32.58], [0.0, 10.34, 31.22], [2.08, 8.3, 33.94], [4.26, -0.03, 5.82], [6.07, 2.08, 8.88], [4.11, 2.08, 7.42], [6.24, 0.0, 10.21], [4.15, -0.01, 11.83], [6.23, 2.08, 14.81], [4.18, 2.08, 13.42], [6.24, 0.0, 16.17], [4.17, -0.01, 17.78], [6.25, 2.08, 20.78], [4.18, 2.07, 19.36], [6.23, 0.01, 22.15], [4.15, 4.16, 11.82], [6.22, 6.22, 14.81], [4.16, 6.23, 13.42], [6.24, 4.15, 16.17], [4.18, 4.16, 17.78], [6.23, 6.2, 20.76], [4.16, 6.23, 19.38], [6.22, 4.14, 22.14], [4.16, 8.34, 11.86], [6.2, 10.45, 14.9], [4.16, 10.41, 13.44], [6.22, 8.3, 16.15], [4.16, 8.3, 17.77], [6.21, 10.35, 20.71], [4.15, 10.39, 19.34], [6.23, 8.29, 22.1], [4.15, 8.27, 23.7], [6.23, 10.39, 26.65], [4.16, 10.38, 25.27], [6.22, 8.32, 27.99], [8.3, 0.0, 11.85], [10.38, 2.07, 14.81], [8.3, 2.08, 13.44], [10.39, 0.01, 16.18], [8.29, 4.15, 11.85], [10.38, 6.2, 14.79], [8.3, 6.23, 13.44], [10.39, 4.14, 16.17], [8.31, 4.15, 17.77], [10.38, 6.22, 20.72], [8.3, 6.22, 19.37], [10.36, 4.15, 22.09], [8.28, 8.27, 17.76], [10.38, 10.37, 20.73], [8.31, 10.34, 19.38], [10.38, 8.29, 22.09]]}}, "run_times": ["r²SCAN relaxation of the crystal's own cell in VASP (4 atoms): 435 s on 16 vCPUs (Intel Xeon).", "r²SCAN relaxation in VASP (144 atoms): 983 s on 32 vCPUs (AMD EPYC).", "a leg of a r²SCAN trajectory in VASP, 22 runs (144 atoms): 731 to 4,069 s each on 32 vCPUs (AMD EPYC, Intel Xeon).", "r²SCAN relaxation after a trajectory, in VASP, 2 runs (144 atoms): 1,363 to 3,596 s each on 32 vCPUs (AMD EPYC).", "single points in VASP (r²SCAN, PBEsol, RPBE), 3 runs (144 atoms): 498 to 611 s each on 32 vCPUs (AMD EPYC, Intel Xeon).", "single point in VASP (r²SCAN), 7 runs (144 atoms): 708 to 1,637 s each on 32 vCPUs (AMD EPYC, Intel Xeon).", "single points in VASP (r²SCAN, HSE06), 3 runs (144 atoms): 8,226 to 11,713 s each on 32 vCPUs (AMD EPYC, Intel Xeon).", "r²SCAN single point in VASP, with Bader's charges by critic2 (144 atoms): 457 s on 32 vCPUs (Intel Xeon)."]}